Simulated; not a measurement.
{"material": "GaN with Sb on 8.33% of the cation sites, stress-free", "wanted": "its permittivity, stiffness and piezoelectric constants", "series": ["GaN with 4 X on cation sites, in a cell of 48 formula units, stress-free: the element X changes", "GaN with n Sb on cation sites, in a cell of 48 formula units, stress-free: the number n changes"], "method": "Plane-wave PAW DFT in our DFT code, at 0 K, in a neutral periodic cell of 48 formula units, Ga44Sb4N48, with a smooth cutoff centred at 570 eV (510 in HSE06). Structures were searched with the learned potential PET-MAD, and relaxed on the forces of r²SCAN+rVV10. The cations are in one fixed quasi-random arrangement. The cell's a and c are relaxed, and it keeps its hexagonal shape. Values in r²SCAN, PBEsol, LDA and HSE06 are each relaxed again in that functional, on its own lattice. Gaps are between the last filled and the first empty level on four k-points that include Γ, after a search for lower electronic states. Optical permittivities and Born charges are by perturbation theory, on k-points that our DFT code refines. The ions' harmonic response, the stiffness and the Berry phases are by finite differences on a shifted 2×2×2 k-mesh, and in HSE06 on those four points.", "definitions": "Permittivities are relative and at fixed strain, stiffnesses are at fixed field, and piezoelectric constants are the proper ones. All are those of one domain, with no part from moving walls, hopping defects or a change of phase. Axis 3 is c, from a cation to the anion that it bonds along c, and the tensors are averaged about it. d33f = e33/C33 and e31f = e31 − e33·C13/C33 are a clamped film's, kt² = e33²/(e33² + ε₀·ε33·C33), and the sound speed is the longitudinal one at open circuit. The effective polar frequency is that at which one vibration with all the Born charges' strength would give the ions' part of the permittivity. The shifts are means along axis 3, for a field or a strain along it, and linearity is tested only there. Coordinations are Hoppe's effective ones.", "known_errors": ["Mean errors of r²SCAN+rVV10 against measurements at room temperature, with marks that were set beforehand: undoped wurtzites' stiffness, 5% on 15 values (mark 10%); undoped wurtzites' piezoelectric constants, 17% on 6 values (mark 20%); undoped wurtzites' static permittivity, 8% on 5 values (mark 15%); d33 in wurtzite alloys other than AlScN, 57% on 4 values (mark 30%), which misses; their gain in d33, 37% on 6 changes with doping (mark 50%); wurtzites' optical permittivity, 12% on 11 values (mark 10%) and 37% on 5 changes with doping (mark 50%), which misses.", "For GaN alone, the sizes were off by these amounts: static permittivity +0 to +1% (2 values); stiffness −2 to +5% (5 values); optical permittivity +1% (1 value).", "Most alloys' measured values are films' or resonators', and laboratories differ by up to about half, so that error may not all be the method's. Strained films, GaN's piezoelectric constants and hosts other than AlN, GaN and ZnO weren't checked against measurements.", "Against denser k-meshes, in three alloys, the semilocal permittivities, stiffnesses and e33 moved by 0.2% at most, and the shears' e by under 2%.", "In 8 polar cells VASP, along our DFT code's patterns of shifts, differed on average by 12.6% in the ions' part of ε33, 1.2% in e33 and 0.3% in C33.", "In 12 nitride alloys, the standard deviation between two or three quasi-random arrangements was 0 to 8% in e33, 1 to 12% in d33f and 0 to 5% in ε33."], "doubts": ["Some of these results are doubtful; see the notes after them."], "phases": {"wurtzite": {"static_permittivity_33": {"r²SCAN+rVV10": 13.76, "r²SCAN": 13.61, "PBEsol": 15.24, "LDA": 14.52, "HSE06": 12.69}, "static_permittivity_11": {"r²SCAN+rVV10": 12.31, "r²SCAN": 12.3, "PBEsol": 13.71, "LDA": 13.03, "HSE06": 11.52}, "optical_permittivity_33": {"r²SCAN+rVV10": 6.43, "r²SCAN": 6.39, "PBEsol": 7.16, "LDA": 6.89, "HSE06": 5.91}, "optical_permittivity_11": {"r²SCAN+rVV10": 6.12, "r²SCAN": 6.1, "PBEsol": 6.8, "LDA": 6.55, "HSE06": 5.67}, "e33_C_per_m2": {"r²SCAN+rVV10": 0.16, "r²SCAN": 0.1, "PBEsol": 0.02, "LDA": 0.12, "HSE06": 0.21}, "e31_C_per_m2": {"r²SCAN+rVV10": 0.03, "r²SCAN": 0.02, "PBEsol": 0.02, "LDA": -0.01, "HSE06": -0.05}, "e15_C_per_m2": {"r²SCAN+rVV10": -0.28, "r²SCAN": -0.24, "PBEsol": -0.26, "LDA": -0.29, "HSE06": -0.27}, "d33_pm_per_V": {"r²SCAN+rVV10": 0.5, "r²SCAN": 0.3, "PBEsol": 0.0, "LDA": 0.4, "HSE06": 0.8}, "d31_pm_per_V": {"r²SCAN+rVV10": -0.1, "r²SCAN": 0.0, "PBEsol": 0.1, "LDA": -0.1, "HSE06": -0.3}, "d15_pm_per_V": {"r²SCAN+rVV10": -3.2, "r²SCAN": -2.8, "PBEsol": -3.2, "LDA": -3.4, "HSE06": -3.0}, "d33f_pm_per_V": {"r²SCAN+rVV10": 0.45, "r²SCAN": 0.29, "PBEsol": 0.05, "LDA": 0.32, "HSE06": 0.6}, "e31f_C_per_m2": {"r²SCAN+rVV10": -0.02, "r²SCAN": -0.01, "PBEsol": 0.02, "LDA": -0.05, "HSE06": -0.11}, "thickness_coupling_kt2_percent": {"r²SCAN+rVV10": 0.1, "r²SCAN": 0.0, "PBEsol": 0.0, "LDA": 0.0, "HSE06": 0.1}, "C33_GPa": {"r²SCAN+rVV10": 355, "r²SCAN": 349, "PBEsol": 331, "LDA": 356, "HSE06": 354}, "C11_GPa": {"r²SCAN+rVV10": 302, "r²SCAN": 299, "PBEsol": 285, "LDA": 304, "HSE06": 306}, "C12_GPa": {"r²SCAN+rVV10": 115, "r²SCAN": 112, "PBEsol": 109, "LDA": 119, "HSE06": 114}, "C13_GPa": {"r²SCAN+rVV10": 102, "r²SCAN": 99, "PBEsol": 96, "LDA": 104, "HSE06": 100}, "C44_GPa": {"r²SCAN+rVV10": 86, "r²SCAN": 86, "PBEsol": 80, "LDA": 85, "HSE06": 89}, "sound_speed_along_c_km_per_s": {"r²SCAN+rVV10": 7.55, "r²SCAN": 7.51, "PBEsol": 7.3, "LDA": 7.48, "HSE06": 7.56}, "gap_eV": {"r²SCAN+rVV10": 0.85, "r²SCAN": 0.85, "PBEsol": 0.56, "LDA": 0.69, "HSE06": 1.48}, "lattice_constants_A": {"r²SCAN+rVV10": [3.217, 5.241], "r²SCAN": [3.225, 5.25], "PBEsol": [3.221, 5.251], "LDA": [3.192, 5.205], "HSE06": [3.225, 5.241]}, "what_explains_them_in_r²SCAN+rVV10": {"c_over_a": 1.629, "mean_u": 0.3767, "least_and_most_buckling_of_a_column_A": [0.17, 0.81], "volume_per_cation_site_A3": 23.48, "density_g_per_cm3": 6.228, "by_element": {"Ga": {"coordination": 4.0, "bond_A": 1.955, "bader_charge_e": 1.66, "born_charge_11_33_e": [2.71, 2.84], "shift_against_N_pm_per_MV_per_cm": 0.29, "shift_against_N_pm_per_percent_of_strain": 0.62}, "Sb": {"coordination": 3.1, "bond_A": 2.094, "bader_charge_e": 1.54, "born_charge_11_33_e": [2.74, 3.2], "shift_against_N_pm_per_MV_per_cm": 0.2, "shift_against_N_pm_per_percent_of_strain": 0.99}, "N": {"coordination": 3.9, "bond_A": 1.961, "bader_charge_e": -1.65, "born_charge_11_33_e": [-2.72, -2.87]}}, "largest_shear_stress_that_the_held_shape_leaves_GPa": 1.4, "effective_polar_frequency_11_33_per_cm": [465, 455], "ions'_part_of_the_permittivity_33": {"linear": 7.33, "between fields of ±1 MV/cm": 7.34}, "with_the_ions_clamped": {"e33_C_per_m2": -0.95, "C33_GPa": 421}, "ions'_part_of_e33_C_per_m2": {"linear": 1.11, "between strains of ±0.5%": 1.11}}}}, "changes": {"from": "GaN, stress-free", "the wurtzite phase's static permittivity along c": {"r²SCAN+rVV10": 3.22, "r²SCAN": 2.98, "PBEsol": 4.05, "LDA": 3.82, "HSE06": 2.41, "methods_agree_on_the_sign": "yes"}, "the wurtzite phase's e33, in C/m²": {"r²SCAN+rVV10": -0.63, "r²SCAN": -0.63, "PBEsol": -0.73, "LDA": -0.69, "HSE06": -0.56, "methods_agree_on_the_sign": "yes"}, "the wurtzite phase's d33 with its plane clamped, in pm/V": {"r²SCAN+rVV10": -1.51, "r²SCAN": -1.53, "PBEsol": -1.91, "LDA": -1.66, "HSE06": -1.32, "methods_agree_on_the_sign": "yes"}, "the wurtzite phase's thickness coupling kt², in %": {"r²SCAN+rVV10": -1.5, "r²SCAN": -1.4, "PBEsol": -1.5, "LDA": -1.7, "HSE06": -1.5, "methods_agree_on_the_sign": "yes"}, "the wurtzite phase's C33, in GPa": {"r²SCAN+rVV10": -49, "r²SCAN": -50, "PBEsol": -51, "LDA": -53, "HSE06": -47, "methods_agree_on_the_sign": "yes"}}, "r²SCAN+rVV10_structure_of_the_wurtzite_phase": {"cell_A": [[9.65, 0.0, 0.0], [0.0, 11.143, 0.0], [0.0, 0.0, 10.482]], "fractional_positions": {"Ga": "0.9990 0.0021 0.0034; 0.1657 0.2517 0.0008; 0.0014 0.1672 0.2511; 0.1674 0.4176 0.2476; 0.0018 0.0037 0.5031; 0.1615 0.2558 0.5015; 0.9978 0.1716 0.7516; 0.1462 0.4248 0.7537; 0.9996 0.5009 0.0017; 0.1645 0.7509 0.0018; 0.0017 0.6666 0.2510; 0.1679 0.9174 0.2488; 0.9971 0.5032 0.5056; 0.1627 0.7525 0.5058; 0.0031 0.6665 0.7498; 0.1545 0.9277 0.7589; 0.3334 0.0006 0.0012; 0.5032 0.2434 0.0022; 0.3329 0.1680 0.2468; 0.5100 0.4103 0.2393; 0.5104 0.2451 0.4918; 0.3266 0.1719 0.7547; 0.3324 0.5008 0.0018; 0.5013 0.7477 0.9834; 0.3331 0.6678 0.2442; 0.5084 0.9129 0.2382; 0.5061 0.7450 0.5069; 0.3145 0.6841 0.7528; 0.4968 0.9200 0.7531; 0.6697 0.0000 0.9977; 0.8335 0.2488 0.0021; 0.6693 0.1633 0.2502; 0.8356 0.4143 0.2508; 0.6767 0.9873 0.4945; 0.8336 0.2472 0.4983; 0.6698 0.1587 0.7469; 0.8258 0.4078 0.7556; 0.6733 0.5017 0.9904; 0.8334 0.7499 0.9874; 0.8366 0.9172 0.2508; 0.6746 0.4872 0.5064; 0.8391 0.7507 0.5119; 0.6667 0.6660 0.7252; 0.8345 0.9195 0.7515", "Sb": "0.3493 0.0002 0.5028; 0.4758 0.4114 0.7519; 0.3355 0.5032 0.5133; 0.6655 0.6680 0.2599", "N": "0.0025 0.0015 0.1901; 0.1668 0.2509 0.1880; 0.0022 0.1678 0.4384; 0.1604 0.4199 0.4344; 0.9953 0.0097 0.6896; 0.1637 0.2580 0.6894; 0.0007 0.1678 0.9395; 0.1660 0.4177 0.9402; 0.0010 0.5008 0.1889; 0.1661 0.7510 0.1893; 0.0005 0.6676 0.4390; 0.1659 0.9203 0.4383; 0.9738 0.4995 0.6907; 0.1538 0.7726 0.6903; 0.0026 0.6654 0.9383; 0.1651 0.9187 0.9451; 0.3364 0.9995 0.1910; 0.5018 0.2422 0.1857; 0.3282 0.1789 0.4361; 0.5442 0.3946 0.4138; 0.3219 0.0074 0.7034; 0.5022 0.2352 0.6835; 0.3325 0.1685 0.9408; 0.5043 0.4123 0.9528; 0.3369 0.4989 0.1898; 0.4952 0.7483 0.1679; 0.3319 0.6764 0.4323; 0.5623 0.8751 0.4052; 0.2327 0.5533 0.6699; 0.4849 0.7567 0.6940; 0.3293 0.6665 0.9376; 0.5002 0.9194 0.9386; 0.6733 0.0001 0.1823; 0.8346 0.2485 0.1893; 0.6726 0.1537 0.4370; 0.8422 0.4133 0.4377; 0.6649 0.9941 0.6845; 0.8307 0.2461 0.6863; 0.6688 0.1654 0.9348; 0.8375 0.4130 0.9403; 0.6743 0.4960 0.1735; 0.8392 0.7528 0.1774; 0.6737 0.6553 0.5275; 0.8490 0.9126 0.4382; 0.6588 0.4817 0.6995; 0.8425 0.7570 0.6986; 0.6681 0.6657 0.9248; 0.8355 0.9192 0.9379"}}, "notes_on_the_results": {"doubts": ["In PBEsol the wurtzite phase's gap is under 0.6 eV, where a functional's error in the gap can weigh heavily on the responses."]}, "run_times": ["one phase's search with PET-MAD, and its r²SCAN+rVV10 relaxations in our DFT code, 2 runs (96 atoms): 283 to 299 s each on 8 vCPUs (AMD EPYC).", "r²SCAN+rVV10 relaxations and responses to fields and strains, for 1 phase, in our DFT code (96 atoms): 134 s on one H200.", "the phases relaxed again in r²SCAN, in our DFT code, with steps from PET-MAD (96 atoms): 109 s on 8 vCPUs (AMD EPYC).", "r²SCAN relaxations and responses to fields and strains, for 1 phase, in our DFT code (96 atoms): 89 s on one H200.", "the phases relaxed again in PBEsol, in our DFT code, with steps from PET-MAD (96 atoms): 65 s on 8 vCPUs (AMD EPYC).", "PBEsol relaxations and responses to fields and strains, for 1 phase, in our DFT code (96 atoms): 85 s on one H200.", "the phases relaxed again in LDA, in our DFT code, with steps from PET-MAD (96 atoms): 89 s on 8 vCPUs (AMD EPYC).", "LDA relaxations and responses to fields and strains, for 1 phase, in our DFT code (96 atoms): 73 s on one H200.", "HSE06 relaxations and responses to fields and strains, for 1 phase, in our DFT code (96 atoms): 273 s on one H200."]}